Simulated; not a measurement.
{"material": "amorphous Sb₁₇Ga₁₅S₆₈", "family": "chalcogenide glasses", "design": {"Ge": 0, "As": 0, "Sb": 17, "Si": 0, "Ga": 15, "chalcogens": {"S": 100}}, "nominal_atomic_percent": {"Sb": 17, "Ga": 15, "S": 68.0}, "method": "One small cell of this glass, which a learned potential quenched from the melt. r²SCAN-D3 in the DFT code relaxed the atoms without spin, in a cell whose volume the potential had set, and HSE06 was run on the result. A gap lies between a cell's highest filled and lowest empty levels at Γ. The gap without tail states leaves about four orbitals per hundred atoms out of each band. The formation energy is from the elements' crystals, with no correction. The quench is many orders of magnitude faster than any real melt's, and the glass has no hydrogen or pores, so a deposited film may be denser or lighter. This composition may crystallise or unmix when it is really melted. In tests r²SCAN-D3 lowered the potential's resting cells by 20 to 75 meV/atom, so the potential's structures are approximate. No glass with Sb and without Ge was compared with measurements. In such selenides this potential has given Sb four Se at 2.72 Å, where measured Ge–Ga–Sb–Se glasses have three at 2.58 Å, so this network may be its artefact.", "check_against_measurements": "None of these values has been checked against measurements.", "atoms_in_the_cell": {"Ga": 12, "S": 55, "Sb": 14}, "shows_crystalline_order": false, "formation_energy_ev_per_atom": -0.302, "relaxation": {"converged": true, "steps": 20, "energy_change_ev": -4.241, "largest_force_left_ev_per_angstrom": 0.032}, "structure_from_the_learned_potential": {"cubic_cell_side_angstrom": 12.731, "positions_angstrom": {"Ga": [[9.244, 0.711, 5.736], [12.292, 7.29, 11.794], [12.641, 8.716, 8.83], [8.374, 7.2, 4.929], [10.554, 6.694, 2.101], [9.123, 5.795, 8.289], [2.651, 10.598, 3.716], [5.197, 10.148, 10.756], [1.51, 11.902, 10.174], [9.849, 10.092, 6.63], [6.016, 4.385, 10.72], [8.866, 9.556, 0.764]], "S": [[3.414, 12.493, 6.44], [7.641, 10.7, 2.265], [7.73, 9.146, 6.013], [12.531, 12.041, 11.638], [5.682, 0.035, 3.457], [7.493, 1.933, 0.769], [4.498, 5.198, 9.253], [9.191, 0.935, 0.335], [9.544, 11.309, 8.55], [7.296, 4.776, 3.107], [3.375, 6.555, 2.003], [4.462, 2.751, 2.561], [3.818, 10.656, 5.719], [12.504, 7.625, 1.323], [9.039, 7.319, 0.549], [6.806, 11.558, 11.535], [11.201, 5.212, 7.655], [10.855, 4.41, 2.186], [11.152, 2.368, 10.263], [11.29, 8.414, 7.019], [10.865, 10.554, 1.188], [0.844, 5.816, 4.735], [9.886, 2.12, 7.373], [6.786, 6.736, 3.309], [1.505, 10.338, 8.49], [11.555, 9.1, 10.723], [8.291, 10.166, 11.365], [1.881, 0.042, 3.51], [10.967, 5.571, 11.201], [5.287, 1.895, 4.229], [7.239, 12.369, 6.248], [5.937, 5.249, 0.024], [8.479, 7.766, 9.214], [3.053, 3.419, 0.012], [2.123, 0.291, 1.511], [4.778, 8.35, 12.016], [12.238, 2.238, 4.325], [10.699, 11.715, 5.253], [5.265, 9.908, 8.536], [3.405, 11.53, 11.502], [5.539, 2.099, 10.632], [0.553, 2.303, 6.037], [1.975, 2.595, 11.256], [8.73, 2.104, 3.996], [3.817, 7.476, 5.442], [1.362, 7.005, 8.473], [7.996, 5.448, 6.329], [0.85, 9.269, 3.83], [10.475, 7.444, 4.206], [4.229, 10.204, 2.115], [8.241, 4.314, 9.954], [6.308, 2.786, 7.246], [7.621, 11.914, 8.189], [1.73, 6.528, 11.526], [1.462, 1.003, 8.844]], "Sb": [[10.308, 3.876, 4.589], [6.452, 7.849, 7.894], [1.408, 7.898, 5.89], [7.914, 1.987, 8.895], [4.636, 0.601, 1.245], [12.459, 1.679, 12.218], [12.405, 4.425, 9.624], [8.12, 4.45, 0.761], [3.23, 5.44, 4.21], [9.578, 12.214, 2.407], [0.914, 12.539, 6.792], [4.287, 2.821, 8.621], [2.84, 9.426, 0.276], [1.56, 5.341, 0.927]]}}, "structure_relaxed_by_dft": {"cubic_cell_side_angstrom": 12.731, "positions_angstrom": {"Ga": [[9.029, 0.491, 5.9], [12.568, 7.147, 11.806], [0.057, 8.87, 8.659], [8.438, 6.958, 4.952], [10.728, 6.464, 2.049], [9.13, 5.659, 8.481], [2.489, 10.748, 3.643], [5.236, 10.597, 10.818], [1.311, 12.055, 9.967], [9.766, 9.83, 6.589], [6.034, 4.353, 10.591], [8.924, 9.582, 1.021]], "S": [[3.44, 0.016, 6.553], [7.57, 10.651, 2.584], [7.83, 8.963, 5.765], [12.331, 11.89, 11.428], [5.455, 0.223, 3.824], [7.837, 1.882, 0.419], [4.864, 5.468, 9.016], [9.41, 0.65, 0.532], [9.254, 10.921, 8.559], [7.373, 4.545, 3.053], [3.693, 6.779, 1.885], [3.32, 2.554, 3.07], [4.155, 11.474, 5.195], [12.641, 7.558, 1.41], [9.069, 7.297, 0.777], [6.884, 11.721, 11.824], [11.114, 5.077, 7.704], [10.875, 4.152, 1.929], [11.131, 2.263, 10.17], [11.377, 8.389, 6.965], [10.948, 10.492, 1.733], [1.55, 5.771, 4.616], [9.834, 1.989, 7.29], [6.851, 6.533, 3.324], [1.448, 10.606, 8.299], [11.915, 8.972, 10.716], [8.318, 10.256, 11.653], [1.076, 12.512, 3.306], [11.126, 5.457, 11.364], [4.856, 1.992, 4.39], [7.055, 12.094, 6.367], [5.881, 4.896, 12.723], [8.329, 7.532, 9.421], [2.9, 3.077, 0.065], [1.489, 0.051, 1.331], [4.54, 8.636, 11.581], [12.715, 2.964, 4.207], [10.483, 11.592, 5.176], [5.733, 10.288, 8.559], [3.282, 11.874, 11.374], [5.165, 2.226, 10.257], [0.847, 2.815, 6.073], [1.52, 2.525, 11.463], [8.726, 1.438, 3.855], [4.258, 7.947, 5.392], [1.637, 7.177, 8.161], [7.731, 5.513, 6.583], [0.914, 9.59, 4.786], [10.594, 6.589, 4.348], [3.948, 10.391, 1.984], [8.29, 4.108, 10.017], [6.489, 2.578, 7.075], [7.349, 11.637, 8.34], [1.955, 6.323, 11.709], [1.554, 1.25, 8.777]], "Sb": [[10.427, 3.894, 4.368], [6.564, 7.468, 7.78], [1.906, 7.722, 5.876], [7.948, 1.898, 8.933], [3.827, 1.005, 1.182], [12.083, 1.455, 12.243], [12.433, 4.351, 9.624], [8.187, 4.513, 0.652], [4.149, 5.825, 4.069], [9.46, 12.048, 2.821], [0.884, 0.384, 6.596], [4.378, 3.14, 8.134], [2.678, 9.751, 12.682], [1.625, 5.624, 1.308]]}}, "run_times": ["a learned potential's quench at 0.5 K/ps in LAMMPS, 4 melts to a run, 4 runs (400 atoms): 7,440 to 7,480 s each on 4 vCPUs (AMD EPYC).", "a learned potential's quench of 6 small cells in LAMMPS (81 atoms): 302 s on 4 vCPUs (AMD EPYC).", "r²SCAN-D3 relaxation, 6 runs (81 atoms): 121 to 287 s each on 16 vCPUs (AMD EPYC, Intel Xeon).", "r²SCAN-D3 single point, 6 runs (81 atoms): 6 to 24 s each on 16 vCPUs (AMD EPYC, Intel Xeon).", "HSE06 single point, 6 runs (81 atoms): 19 to 46 s each on 16 vCPUs (AMD EPYC, Intel Xeon)."]}